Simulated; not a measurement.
{"material": "La2MgNi2", "space_group": "P4/mbm (127)", "method": "Plane-wave PAW DFT in our DFT code, on a perfect, fully ordered crystal, which may really be disordered, or stable only at another pressure or temperature. The main method, r²SCAN, relaxed it at 0 K within its space group, and searched its primitive cell for a lower electronic or magnetic state. Its Fermi surface is in r²SCAN, PBEsol, LAK (the meta-GGA of Lebeda, Aschebrock and Kümmel), HSE06 and r²SCAN with spin–orbit coupling, all from that structure and any moments, with no further search. Spin–orbit coupling is left out unless it's named. The interpolated bands were cut into sheets at a row of energies, for a thermal mean at 295 K, and Chambers's formula was summed over the electrons' semiclassical orbits on them, without magnetic breakdown. Except in any section on phonons, the scattering isn't calculated. Every state is assumed to have either the same mean free path λ or the same relaxation time, whose size then cancels from the weak-field Hall coefficient. In PBEsol and r²SCAN with spin–orbit coupling the sheets are the program's coarser ones, since the run with the usual ones failed. The Hall tensors for assumed scattering in PBEsol and r²SCAN with spin–orbit coupling, at 295 K, and any bands' parts of them, come instead from further runs, in which our own code summed the weak-field limit of Chambers's formula over the sheets' triangles, with no orbits. Those sheets were cut at the usual accuracy.", "definitions": "The Hall tensor R is that of E = (R B) × J, and is negative for electrons. Its mean is a third of its trace. The Hall density is 1/|eR|, from that mean, and counts the carriers only for a single round pocket. ρλ is the resistivity times an equal path, and its mean is that of the mean conductivity. The Hall mobility is the size of the mean R over the mean resistivity, so in an anisotropic metal it mixes directions. It's left out where the anisotropy is extreme, or puts it above the mobility for every choice of axes. The ballistic conductance is per area of the named plane. x lies along a, y in the plane of a and b, and z at right angles to both.", "tests": "Our tests, as shares of a Hall tensor's largest component (or of 0.5e-10 m³/C, if that is more), for assumed scattering: in the main method, finer meshes and sheets moved about 4,000 metals' tensors at 0 K by a median 0.3%, about one in 100 by over 10%, and the worst by 56%. Our own sum over the triangles stands in for the orbits where the usual sheets failed, where ρλ differs over tenfold between directions, or where the tensors at 0 and 295 K lie very far apart. In PBEsol, VASP with BoltzTraP2 repeated 131 cells of up to 8 atoms within a median 2.5% for equal paths and 5% for equal times, though a tenth were over about 20% off, and the worst 73%. The finer settings moved the mean transverse magnetoresistance at 100 T nm by a median 0.3% of itself and up to 20%, where it's over 0.001%. HSE06's k-mesh is twice as coarse as the others', and neither it nor the phonons' meshes were tested.", "lab_check": "Our Hall coefficients missed their lab check, which was fixed beforehand for equal paths. In 15 nonmagnetic compounds at room temperature, two of them silicides and none an aluminide, the main method's differed from the measured ones by a median 59%, with one sign wrong, and 5 of 14 elements' signs were wrong too. For equal times the compounds' differed by 57%, with no sign wrong. With the phonons' own scattering they differed by 39%, with no sign wrong, in the 14 that gave a value. Most of the measurements are of films or were read off figures, and three doubtful ones were left out. Other studies of three of our worst misses, which we looked for only afterwards, differ from those used by up to tenfold and lie nearer to ours, so these figures may overstate our errors up to twofold.", "doubts": ["Some of these results are doubtful; see the notes after them."], "with_the_phonons'_scattering": "Its phonons weren't calculated, so its stability is unchecked too.", "Hall_coefficient_at_295_K_for_assumed_scattering_1e-10_m3_C": {"r²SCAN": {"equal_mean_free_paths": {"field along a": -1.24, "field along c": -1.43, "mean": -1.31}, "equal_relaxation_times": {"field along a": -1.04, "field along c": -0.482, "mean": -0.852}}, "PBEsol": {"equal_mean_free_paths": {"field along a": -0.788, "field along c": -0.622, "mean": -0.733}, "equal_relaxation_times": {"field along a": -0.932, "field along c": 1.24, "mean": -0.208}}, "LAK": {"equal_mean_free_paths": {"field along a": -1.35, "field along c": -1.54, "mean": -1.41}, "equal_relaxation_times": {"field along a": -1.1, "field along c": -1.01, "mean": -1.07}}, "HSE06": {"equal_mean_free_paths": {"field along a": -0.754, "field along c": -1.44, "mean": -0.981}, "equal_relaxation_times": {"field along a": -0.286, "field along c": -1.21, "mean": -0.593}}, "r²SCAN with spin–orbit coupling": {"equal_mean_free_paths": {"field along a": -1.08, "field along c": -1.04, "mean": -1.06}, "equal_relaxation_times": {"field along a": -1.1, "field along c": -0.025, "mean": -0.744}}}, "its_mean_for_equal_paths": {"sign": "All 5 methods with a value have it negative, though they share that assumption.", "range_across_methods_1e-10_m3_C": 0.677, "as_percent_of_their_mean_size": 62.0}, "from_that_mean": {"r²SCAN": {"sign": "as of electrons", "Hall_density_1e22_per_cm3": 4.78, "Hall_density_per_atom": 1.08, "Hall_mobility_for_each_nm_of_path_cm2_V_s": 0.753}, "PBEsol": {"sign": "as of electrons", "Hall_density_1e22_per_cm3": 8.52, "Hall_density_per_atom": 1.93, "Hall_mobility_for_each_nm_of_path_cm2_V_s": 0.418}, "LAK": {"sign": "as of electrons", "Hall_density_1e22_per_cm3": 4.42, "Hall_density_per_atom": 1.0, "Hall_mobility_for_each_nm_of_path_cm2_V_s": 0.805}, "HSE06": {"sign": "as of electrons", "Hall_density_1e22_per_cm3": 6.36, "Hall_density_per_atom": 1.44, "Hall_mobility_for_each_nm_of_path_cm2_V_s": 0.533}, "r²SCAN with spin–orbit coupling": {"sign": "as of electrons", "Hall_density_1e22_per_cm3": 5.87, "Hall_density_per_atom": 1.33, "Hall_mobility_for_each_nm_of_path_cm2_V_s": 0.602}}, "by_band_in_r²SCAN_for_equal_paths": {"about": "The bands near the Fermi level, upwards in energy, but for those with next to no part. Two that a screw axis sticks together on a face of the zone count as one.", "bands": [{"percent_of_the_conductivity": 46.1, "part_of_the_mean_Hall_coefficient_1e-10_m3_C": 0.474}, {"percent_of_the_conductivity": 51.5, "part_of_the_mean_Hall_coefficient_1e-10_m3_C": -0.823}, {"percent_of_the_conductivity": 2.4, "part_of_the_mean_Hall_coefficient_1e-10_m3_C": -0.956}]}, "magnetoresistance": {"about": "The rise of the resistivity in a field, in % and to no finer than 0.001, for equal paths. It depends only on the field times the path. A mean is over fields and currents along x, y and z. These values have no lab check.", "transverse_mean": {"r²SCAN": {"100 T nm": 2.2, "1000 T nm": 46.0}, "PBEsol": {"100 T nm": 2.2, "1000 T nm": 46.0}, "LAK": {"100 T nm": 2.1, "1000 T nm": 46.0}, "HSE06": {"100 T nm": 2.0, "1000 T nm": 42.0}, "r²SCAN with spin–orbit coupling": {"100 T nm": 2.3, "1000 T nm": 53.0}}, "longitudinal_mean": {"r²SCAN": {"100 T nm": 1.3, "1000 T nm": 25.0}, "PBEsol": {"100 T nm": 1.4, "1000 T nm": 27.0}, "LAK": {"100 T nm": 1.2, "1000 T nm": 25.0}, "HSE06": {"100 T nm": 1.3, "1000 T nm": 25.0}, "r²SCAN with spin–orbit coupling": {"100 T nm": 1.1, "1000 T nm": 21.0}}, "in_r²SCAN_at_100_T_nm": {"field along x": {"current along x": 1.6, "current along y": 2.9, "current along z": 1.0}, "field along y": {"current along x": 2.9, "current along y": 1.6, "current along z": 1.0}, "field along z": {"current along x": 2.6, "current along y": 2.6, "current along z": 0.6}}}, "Fermi_surface": {"r²SCAN": {"rho_lambda_1e-16_ohm_m2": {"along a": 19.7, "along c": 14.0, "mean": 17.4}, "mean_speed_1e5_m_s": 3.86, "ballistic_conductance_1e15_S_m2": {"(001)": 0.474, "(100)": 0.391, "(110)": 0.39, "(101)": 0.475, "(111)": 0.467}}, "PBEsol": {"rho_lambda_1e-16_ohm_m2": {"along a": 19.7, "along c": 14.4, "mean": 17.5}, "mean_speed_1e5_m_s": 3.67, "ballistic_conductance_1e15_S_m2": {"(001)": 0.464, "(100)": 0.392, "(110)": 0.383, "(101)": 0.467, "(111)": 0.459}}, "LAK": {"rho_lambda_1e-16_ohm_m2": {"along a": 20.3, "along c": 13.8, "mean": 17.5}, "mean_speed_1e5_m_s": 3.87, "ballistic_conductance_1e15_S_m2": {"(001)": 0.476, "(100)": 0.381, "(110)": 0.382, "(101)": 0.476, "(111)": 0.466}}, "HSE06": {"rho_lambda_1e-16_ohm_m2": {"along a": 20.9, "along c": 14.9, "mean": 18.4}, "mean_speed_1e5_m_s": 4.73, "ballistic_conductance_1e15_S_m2": {"(001)": 0.446, "(100)": 0.369, "(110)": 0.365, "(101)": 0.449, "(111)": 0.439}}, "r²SCAN with spin–orbit coupling": {"rho_lambda_1e-16_ohm_m2": {"along a": 20.2, "along c": 14.1, "mean": 17.7}, "mean_speed_1e5_m_s": 3.74, "ballistic_conductance_1e15_S_m2": {"(001)": 0.469, "(100)": 0.379, "(110)": 0.381, "(101)": 0.47, "(111)": 0.46}}}, "at_0_K": {"Hall_coefficient_1e-10_m3_C": {"r²SCAN": {"equal_mean_free_paths": {"field along a": -1.71, "field along c": -1.89, "mean": -1.77}, "equal_relaxation_times": {"field along a": -1.14, "field along c": -0.985, "mean": -1.09}}}, "largest_change_of_a_component_with_finer_meshes_and_sheets_in_r²SCAN": {"equal_mean_free_paths": {"1e-10_m3_C": 0.01, "percent_of_the_largest_component": 0.5}, "equal_relaxation_times": {"1e-10_m3_C": 0.007, "percent_of_the_largest_component": 0.6}}}, "copper_calculated_likewise": {"Hall_coefficient_at_295_K_1e-10_m3_C": {"with_the_phonons'_scattering": {"r²SCAN": -0.399, "PBEsol": -0.389, "RPBE": -0.477}, "equal_mean_free_paths": {"r²SCAN": -0.357, "PBEsol": -0.358, "LAK": -0.35, "HSE06": -0.375}, "equal_relaxation_times": {"r²SCAN": -0.452, "PBEsol": -0.453, "LAK": -0.444, "HSE06": -0.472}}, "transverse_magnetoresistance_at_100_T_nm_percent": {"r²SCAN": 0.027, "PBEsol": 0.027, "LAK": 0.027, "HSE06": 0.028}}, "structure_in_r²SCAN": {"conventional_cell": {"lengths_A": [7.6366, 7.6366, 3.8912], "angles_deg": [90.0, 90.0, 90.0]}, "primitive_vectors_A": [[7.6366, 0.0, 0.0], [0.0, 7.6366, 0.0], [0.0, 0.0, 3.8912]], "fractional_sites": [["La", 0.173, 0.673, 0.0], ["La", 0.827, 0.327, 0.0], ["La", 0.327, 0.173, 0.0], ["La", 0.673, 0.827, 0.0], ["Mg", 0.0, 0.0, 0.5], ["Mg", 0.5, 0.5, 0.5], ["Ni", 0.3812, 0.8812, 0.5], ["Ni", 0.6188, 0.1188, 0.5], ["Ni", 0.1188, 0.3812, 0.5], ["Ni", 0.8812, 0.6188, 0.5]]}, "notes_on_the_results": {"doubts": ["In HSE06 the program warned of a possible lower state, with a gap or unpaired spins, though true metals can get that warning too. None was searched for."]}, "run_times": ["r²SCAN relaxation of the crystal, with a search for lower electronic states, in our DFT code (10 atoms): 91 s on 32 vCPUs (AMD EPYC).", "r²SCAN Fermi sheets at 295 K, with their orbits in a magnetic field, in our DFT code (10 atoms): 277 s on 16 vCPUs (AMD EPYC).", "r²SCAN Fermi sheets at 0 K, with their orbits in a magnetic field, in our DFT code, 2 runs (10 atoms): 48 to 65 s each on 16 vCPUs (AMD EPYC, Intel Xeon).", "PBEsol Fermi sheets at 295 K, with their orbits in a magnetic field, in our DFT code, in which at least one calculation stopped for want of memory: 102 s on 16 vCPUs (Intel Xeon).", "PBEsol Fermi sheets at 295 K, with their orbits in a magnetic field, in our DFT code (10 atoms): 31 s on 16 vCPUs (AMD EPYC).", "LAK Fermi sheets at 295 K, with their orbits in a magnetic field, in our DFT code (10 atoms): 323 s on 16 vCPUs (Intel Xeon).", "HSE06 Fermi sheets at 295 K, with their orbits in a magnetic field, in our DFT code (10 atoms): 236 s on 16 vCPUs (Intel Xeon).", "r²SCAN with spin–orbit coupling Fermi sheets at 295 K, with their orbits in a magnetic field, in our DFT code, in which at least one calculation stopped for want of memory: 171 s on 16 vCPUs (AMD EPYC).", "r²SCAN with spin–orbit coupling Fermi sheets at 295 K, with their orbits in a magnetic field, in our DFT code (10 atoms): 59 s on 16 vCPUs (AMD EPYC).", "PBEsol Fermi sheets at 295 K, for the sum over their triangles, in our DFT code, 2 runs (10 atoms): 35 to 126 s each on 16 vCPUs (AMD EPYC).", "r²SCAN with spin–orbit coupling Fermi sheets at 295 K, for the sum over their triangles, in our DFT code, 2 runs (10 atoms): 323 to 531 s each on 16 vCPUs (AMD EPYC, Intel Xeon)."]}